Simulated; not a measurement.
{"formula": "Li2ZrBr6", "space_group": "P-31m", "property": "electric field gradients and quadrupole couplings", "method": {"name": "r²SCAN+rVV10", "program": "dft", "known_error": "In our tests on 74 crystals, 83 quadrupole couplings of various elements lay typically 10% from the measured ones, and within 25% four times in five, though small ones can be far off."}, "notes": ["The gradients are for atoms at rest. Vzz is the tensor's principal value of largest size. A coupling is the size of eQVzz/h, for the isotope's tabulated quadrupole moment Q (Stone, IAEA, INDC(NDS)-0833, 2021).", "The remaining notes are on the crystal's structure and ground state.", "The gap of a halide in r²SCAN+rVV10 is typically 25 to 35% too narrow, by our tests."], "values": {"sites": {"Li": {"Vzz_1e21_V_per_m2": -0.006, "asymmetry": 0.0, "isotope": "7Li", "quadrupole_coupling_size_MHz": 0.0059, "highest_NQR_line_MHz": 0.0029}, "Zr": {"Vzz_1e21_V_per_m2": 0.176, "asymmetry": 0.0, "isotope": "91Zr", "quadrupole_coupling_size_MHz": 0.748, "highest_NQR_line_MHz": 0.225}, "Br": {"Vzz_1e21_V_per_m2": 10.6, "asymmetry": 0.06, "Vzz_axis": "towards a neighbouring Zr", "isotope": "79Br", "quadrupole_coupling_size_MHz": 78.9, "highest_NQR_line_MHz": 39.5}}}, "structure": {"cell": {"a": 6.65, "c": 6.247}, "sites": [["Li", "2c", "1/3", "2/3", 0], ["Zr", "1a", 0, 0, 0], ["Br", "6k", 0.3241, 0, 0.2428]], "relaxed_in": "r²SCAN+rVV10", "starting_structure": "a calculated one, made by putting other elements into a structure from the Materials Project or the Crystallography Open Database and relaxing it with the learned potential PET-OMat"}, "ground_state": {"method": "r²SCAN+rVV10", "program": "dft", "energy_above_hull_meV_per_atom": 0, "magnetic_order": "none"}, "notes_on_the_results": {"notes": ["Among the atoms of Br, Vzz lies along 3 different directions.", "By Löwdin's projections, Br's p orbital along the axis of Vzz holds 1.73 electrons, and the two across it 1.86 each on average. These counts move charge from anions to cations, so they compare only between sites with like neighbours, and to about 0.03 electron. In our tests an imbalance of under 0.2 electron followed the gradient poorly."]}, "run_times": {"this_property": ["r²SCAN+rVV10 single point with electric field gradients (9 atoms, 192 k-points): 18 s on 4 vCPUs (Intel Xeon).", "r²SCAN+rVV10 single point (9 atoms, 192 k-points): 22 s on 4 vCPUs (Intel Xeon).", "Together these used 2.7 vCPU-minutes."]}}